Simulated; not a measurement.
{"formula": "NaSb", "space_group": "P2_1/c", "property": "relaxed structure and ground state", "method": {"name": "r²SCAN+D3", "program": "dft", "in_general": "The crystal is relaxed with density functional theory in a plane-wave PAW code, using r²SCAN+D3, with spin. That is r²SCAN, a meta-GGA functional, with the D3(BJ) correction for dispersion forces. DFT starts from a learned potential's guess (PET-MAD or PET-OMat) where that lies near the starting structure, and from the starting structure too where the guess goes far. A few collinear magnetic orders are tried wherever a moment survives, and the relaxation keeps the starting symmetry unless such an order lowers it. All this is at 0 K, for perfectly ordered crystals, without zero-point energy, spin–orbit coupling or a Hubbard U. D3 adds an attraction between pairs of atoms, whose strength goes by their elements and their numbers of neighbours. It is used with Becke–Johnson damping and without its three-body term. D4 has one, but its pair terms differ too, since they depend on charges and have other fitted numbers. In the binding between layers, chains or molecules, that difference outweighed the triples in about half of 38 crystals that we compared. For some elements the pairs' strength can change abruptly with the number of neighbours, which put steps of up to 75 meV per atom in the energies of their measured crystals as we scaled the cells. Such steps turned up with Cr, Mn, Fe, Co, Ni, Ge, Mo, Tc, Ru, Pd, In, Sn, W, Re, Tl and Pb, though seldom with some of them."}, "values": {"volume_Å3_per_atom": 28.77, "density_g_per_cm3": 4.18, "formation_energy_eV_per_atom": -0.459, "band_gap_eV": 0.72, "least_direct_gap_eV": 0.91, "magnetic_order": "none"}, "structure": {"cell": {"a": 6.694, "b": 6.275, "c": 12.304, "beta": 117.04}, "sites": [["Na", "4e", 0.2304, 0.0994, 0.3264], ["Na", "4e", 0.2325, 0.6624, 0.5407], ["Sb", "4e", 0.2904, 0.1621, 0.6031], ["Sb", "4e", 0.3039, 0.5977, 0.2969]], "relaxed_in": "r²SCAN+D3", "starting_structure": "a measured one from the Crystallography Open Database", "before_relaxation": {"space_group": "P2_1/c", "cell": {"a": 6.8, "b": 6.34, "c": 12.48, "beta": 117.6}, "sites": [["Na", "4e", 0.2108, 0.1108, 0.3251], ["Na", "4e", 0.2179, 0.6725, 0.5409], ["Sb", "4e", 0.2932, 0.1599, 0.6051], ["Sb", "4e", 0.3076, 0.6006, 0.2954]]}}, "measured": ["Measured at an unlisted temperature: a = 6.800 Å, b = 6.340 Å, c = 12.480 Å and β = 117.60° (Wyckoff, Crystal Structures, volume 1, 1963; COD 9008950). The relaxed volume is 3.5% smaller. In the measured cell, the relaxed fractional coordinates put every atom within 0.15 Å of its measured place."], "notes_on_the_results": {"notes": ["Relaxed NaSb: space group P2_1/c, 16 atoms in the primitive cell, 28.77 Å³ per atom, 4.18 g/cm³", "Neighbours: Na1 has 6 Sb at 3.19 to 3.35 Å and 3 Na (1 at 3.53, 1 at 3.80 and 1 at 3.89 Å). Na2 has 6 Sb at 3.21 to 3.33 Å and 4 Na at 3.47 to 3.89 Å. Sb1 has 2 Sb at 2.85 and 2.86 Å (106° apart) and 6 Na at 3.21 to 3.35 Å. Sb2 has 2 Sb at 2.85 and 2.86 Å (109° apart) and 6 Na at 3.19 to 3.33 Å.", "DFT ends in this structure both from the starting structure and from a learned potential's guess.", "Formation energy: −0.459 eV per atom, from bcc Na (space group Im-3m) and rhombohedral Sb (space group R-3m).", "Magnetism: no moments survive from a start with parallel spins.", "Band gap (r²SCAN+D3): 0.72 eV, indirect, from a point near k = (0.45, 0.39, 0.03) to a point near k = (0.26, 0, −0.06). The least direct gap is 0.91 eV, at a point near k = (0.25, 0, 0.04). Here k is in the reciprocal axes of the conventional cell."]}, "run_times": {"this_calculation": ["r²SCAN+D3 single point, 2 runs (16 atoms, spin-polarised): 24 s (18 k-points) and 27 s (24 k-points) on 4 vCPUs (AMD EPYC).", "r²SCAN+D3 single point (16 atoms, 90 k-points): 10 s on 16 vCPUs (AMD EPYC).", "r²SCAN+D3 relaxation, 2 runs (16 atoms, 6 steps): 21 s (18 k-points) and 29 s (48 k-points) on 16 vCPUs (AMD EPYC).", "r²SCAN+D3 single point with band energies, 4 runs (16 atoms, 60 k-points): from 5 s (bands at 10 k-points) to 40 s (bands at 49 k-points) on 16 vCPUs, summing to 73 s.", "s-dftd3, D3 dispersion energies at several volumes (16 atoms): 1 s on 4 vCPUs (AMD EPYC).", "Together these used 39 vCPU-minutes."]}}